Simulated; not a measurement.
{"property": "adsorption energy", "adsorbate": "BuSH", "adsorbate_name": "butanethiol", "adsorbate_formula": "C4H10S", "surface": "bare monoclinic WO₃(001)", "series": ["Adsorption of H2S and the thiols, RSH, on bare monoclinic WO₃(001), changing the group R", "Adsorption of butyl compounds, BuX, on bare monoclinic WO₃(001), changing the head group X", "Adsorption of BuSH on bare oxides, changing the oxide"], "definition": "The energy of the slab with one adsorbate, less those of the relaxed clean slab and the free adsorbate, so that a negative one means binding. It has no zero-point, thermal or spin–orbit term.", "method": "Plane-wave PAW DFT, with a dipole correction and Gaussian smearing of 0.01 eV, extrapolated to none. r²SCAN+rVV10 relaxed the slabs at a cutoff of 570 eV with a shifted 2×2 mesh. rev-vdW-DF2, RPBE-D3, HSE06-D3 and ωB97M-V are self-consistent single points on those structures, at 510 eV (570 for ωB97M-V). D3 is the dftd3 library's, with zero damping for RPBE and Becke–Johnson damping for HSE06. The free adsorbate is in a box, at Γ, relaxed from a conformer that the learned potential OrbMol chose. The DFT code's cutoffs are the middle of a smooth edge, and its single points have its search for lower electronic states. The slab's runs have no spin, and that with the adsorbate was tested for a magnetic state.", "slab": "The slab was cut from the bulk crystal, with 4 layers of octahedra, of which the lowest 2 are held. Half of the outer W keep their upright O. Its back is bare and relaxed. Its cell has 96 O and 32 W, and one adsorbate on one side, which is 0.92 per nm².", "search": "The learned potential PET-MAD with D3 and another learned potential proposed poses from 240 starts and 48 further moves. DFT took a few steps in 10 trials, and went on to relax 5. The search was for the whole molecule, and didn't look for its reactions, whose products may lie much lower. Starts were put in contact, so a barrier may lie between the gas and a structure here.", "known_errors": "Against 25 measured energies of small molecules on bare MgO, TiO₂ and ZnO, r²SCAN+rVV10 passed our check. It missed them by 0.12 eV on average (20% of their mean), always binding too strongly, and changes between like cases by 0.08 eV (23%). The other methods' errors in the energies were 9% in rev-vdW-DF2, 17% in RPBE-D3, 24% in HSE06-D3 and 19% in ωB97M-V. None of those adsorbates had S, so this case counts as unchecked. In 76 adsorptions of molecules on silicon and, less often, its oxide and nitride, mostly weak ones, the mean differences from our values corrected to CCSD(T) were 8% (0.05 eV) for r²SCAN+rVV10, 10% for rev-vdW-DF2, 12% for ωB97M-V, 15% for RPBE-D3 and 17% for HSE06-D3. In 70 random cases, two searches that were at least as thorough as this one differed by over 0.05 eV in five (by up to 1.2 eV, or about 50%), and in a sixth only one of them found a minimum with the molecule whole. So a lower structure is missed in a few per cent or more. In 25 cases, 1.3 to 2 times the area moved the energy by 0.02 eV on average (1%), and 0.19 at most. In 27 cases on nine crystalline faces, a slab half as thick again moved it by 0.01 eV on average (1%) and 0.08 at most, but on rutile TiO₂(110) the thickness moved it by up to 0.3 eV (12%).", "notes": ["The crystal's relaxed lattice is up to 2.5% from the measured one (Acta Cryst. B 25, 1420), and the slab's W planes lie 3 to 4% further apart than in that relaxed crystal."], "adsorption_energy_eV": {"r²SCAN+rVV10": -1.25, "rev-vdW-DF2": -1.07, "RPBE-D3": -1.1, "HSE06-D3": -1.31, "ωB97M-V": -1.23}, "agreement": "The 5 functionals agree on the sign. They span 0.24 eV, or 19% of r²SCAN+rVV10's value.", "log10_of_the_desorption_rate_per_s": {"about": "Only an estimate, which takes the binding energy for the barrier. Its prefactor of 1e16 per second is assumed, and could be off by two or three powers of ten. Each 0.1 eV of error in the energy is about another, and r²SCAN+rVV10 mostly binds too strongly, so the true rate is probably higher, and may lie outside the range. A reaction may come first.", "150 °C": {"r²SCAN+rVV10": 1, "range_over_the_functionals": [0, 3]}, "300 °C": {"r²SCAN+rVV10": 5, "range_over_the_functionals": [4, 7]}}, "in_r²SCAN+rVV10": {"geometry": {"about": "A bond here is a distance within 0.4 Å of the sum of two covalent radii, or 0.3 Å with H.", "binding": "Its S is bonded to 1 W of the surface.", "bonds_to_the_surface": {"adsorbate S (which had bonds to 1 C and 1 H) to surface W (which had bonds to 5 O)": {"ang": [2.82], "bond_index_ICOBI": [0.29]}}, "height_of_its_lowest_S_over_the_outermost_O_ang": 0.49, "angles_free_and_adsorbed_deg": {"at its bonded S": [[96.6], [97.4]]}, "largest_move_in_the_slab_but_for_H_ang": {"O": 0.14}, "shortest_distance_to_its_periodic_images_ang": 5.18}, "parts_of_the_energy_eV": {"straining_the_slab": 0.19, "straining_the_adsorbate": 0.05, "between_its_periodic_images_without_the_slab": -0.01, "joining_the_two_in_those_shapes": -1.48}, "rVV10's_term_within_the_whole_eV": -0.46, "bader_charges_e": {"net_on_the_adsorbate's_atoms": 0.17, "at_its_closest_bonds_before_and_after": {"adsorbate S (which had bonds to 1 C and 1 H)": [0.0, 0.0], "surface W (which had bonds to 5 O)": [3.13, 3.11]}}, "dipole_of_the_free_adsorbate_debye": 1.87, "shift_of_the_vacuum_level_on_adsorption_eV": -0.73, "other_relaxed_structures": [{"binding": "Its H is near enough to the surface's W for a long or partial bond.", "closest_bonds": ["adsorbate H (which had bonds to 1 C) to surface W (which had bonds to 5 O), 2.55 Å"], "energy_from_the_same_zero_eV": -0.53}], "structure": {"about": "In Å, from the slab's nearest atom, with z along the outward normal.", "cell_ang": [[10.416, 0.0, 0.0], [-0.042, 10.416, 0.0], [0.0, 0.0, 37.0]], "adsorbate": ["C 2.92 -1.70 1.77", "C 2.77 -0.58 2.80", "C 3.33 0.77 2.35", "C 2.67 1.23 1.07", "S 3.18 2.89 0.52", "H 2.27 -1.53 0.90", "H 3.95 -1.78 1.42", "H 2.63 -2.66 2.20", "H 3.28 -0.87 3.72", "H 1.71 -0.46 3.06", "H 3.17 1.51 3.14", "H 4.41 0.68 2.19", "H 1.59 1.31 1.18", "H 2.87 0.54 0.25", "H 4.51 2.69 0.57"], "nearest_atoms_of_the_slab": ["O 0.00 0.00 0.00", "O 4.11 1.14 -1.83", "O 1.49 1.54 -1.72", "O 5.57 -0.25 0.05", "O 5.24 5.21 0.04", "O 1.83 -1.12 -1.74", "W 3.03 2.59 -2.29", "O 4.44 3.78 -2.20", "O 1.82 4.09 -2.13", "W 0.31 0.11 -1.66", "O 6.77 1.52 -1.64", "O 1.58 -3.69 -1.61", "W 5.65 0.00 -1.62", "W 2.91 -2.51 -2.34", "O 4.40 -1.44 -2.15", "O 0.36 4.87 0.04", "W 5.52 5.32 -1.63", "O 7.02 4.09 -1.73"]}}, "orbital_levels_from_the_vacuum_eV": {"about": "A thin slab's edges differ from a thick crystal's, and may be those of either face. An empty level within 1.2 eV of the vacuum is left out.", "r²SCAN+rVV10": {"clean_slab_over_the_whole_zone": {"highest_filled": -8.24, "lowest_empty": -6.9}, "free_adsorbate": {"highest_filled": -5.72}, "clean_slab_on_the_mesh": {"highest_filled": -8.37, "lowest_empty": -6.31}, "with_the_adsorbate_on_the_mesh": {"highest_filled": -7.06, "lowest_empty": -5.58, "shares_of_those_on_the_adsorbate": [0.79, 0.0]}}, "HSE06": {"clean_slab_over_the_whole_zone": {"highest_filled": -8.99, "lowest_empty": -6.78}, "free_adsorbate": {"highest_filled": -6.34}, "clean_slab_on_the_mesh": {"highest_filled": -9.12, "lowest_empty": -6.17}, "with_the_adsorbate_on_the_mesh": {"highest_filled": -7.64, "lowest_empty": -5.45, "shares_of_those_on_the_adsorbate": [0.8, 0.0]}}}, "runs_below": "They are those on the slab with its adsorbate, and any that ran out of memory. The references' had like inputs, and are left out with their warnings. The first steps were stopped after six on purpose, which the DFT code can call a failure.", "run_times": ["relaxations with a learned potential, and not DFT (143 atoms): 39 s on one shared H100.", "search for poses with the learned potential PET-MAD-S 1.6.0 and D3 (143 atoms): 1,713 s on 16 vCPUs (AMD EPYC).", "r²SCAN+rVV10 first steps from several poses in the DFT code, 3 runs (143 atoms): 646 to 1,522 s each on 8 vCPUs (AMD EPYC, Intel Xeon).", "r²SCAN+rVV10 relaxation, 5 runs (143 atoms): 589 to 683 s each on 8 vCPUs (AMD EPYC, Intel Xeon).", "r²SCAN+rVV10 single point, 3 runs (143 atoms): 701 to 1,072 s each on 16 vCPUs (AMD EPYC, Intel Xeon).", "rev-vdW-DF2 and RPBE single points (143 atoms): 192 s on 8 vCPUs (Intel Xeon).", "HSE06 single point (143 atoms): 1,536 s on 16 vCPUs (AMD EPYC).", "run in the DFT code that needed more memory: 4,113 s on 16 vCPUs (Intel Xeon).", "ωB97M-V single point (143 atoms): 2,988 s on 32 vCPUs (AMD EPYC)."]}